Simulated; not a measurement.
{"film": "amorphous In–Ga–Zn oxide (In:Ga:Zn = 2:3:1)", "defect": "an oxygen vacancy", "method": "Plane-wave PAW DFT in VASP 6.6.1, with the potentials In_d, Ga_d_GW, Zn, O and H, at 450 eV, in a periodic amorphous cell of about 72 metal atoms, made self-consistent at the one k-point (¼, ¼, ¼). Each run begins with a rough one in PBEsol, which in a charged cell gives a BRMIX warning, as it starts from neutral atoms. Every run is a single point at a structure that r²SCAN relaxed in our DFT code, in a cell that a learned potential had quenched. A defect's structure is a minimum from a search about one site. It needn't be the lowest there, nor its charge the stable one. The cell has one defect for about 100 O, and a uniform background cancels any charge. Its O are matched to the perfect film's by the least movement, which also names any vacant site, and a distance from the defect is from the nearest of that site and its H. The O K edge is the absorption of X-rays by one O's 1s electron, in the dipole approximation, as the mean of three polarisations. The cell is made self-consistent, without spin, with a whole 1s electron or half of one taken from that O and from the cell, in the meta-GGA r²SCAN or LAK. With that density held, the empty levels are found at four special k-points. A line's energy is its level, plus the cost in total energy of the whole hole in the same functional, plus one constant for each method, which puts crystalline ZnO's highest peak at 537.6 eV, the median of seven published spectra, which span 1.1 eV. Lines are Gaussians, 1 eV wide at half height, and there are no vibrations or excitations of a second electron. Everything is for 528 to 548 eV. The edge is where the cross-section first reaches 0.25 Mb, the mean energy is weighted by it, and a peak is a maximum that stands out by 3% of the highest. An initial-state shift is the depth of r²SCAN's 1s level with no hole, less the mean in the perfect cell. For that, the levels of the half of the atoms that lie furthest from the defect are aligned with the perfect cell's. The O is the hydroxyl's, or at a vacancy the one within 4 Å whose level the vacancy changes most, up or down. It's compared with the O at the same site of the perfect film. A film's spectrum would be the mean over all its O. In, Ga and Zn count as bonded to O within 2.65, 2.35 and 2.5 Å, and to H within 2.45, 2.2 and 2.25, and H to O within 1.3.", "film's_making": "The film is modelled by 8 cubic, periodic and stoichiometric cells of 174 atoms, with no surface and no hydrogen of their own. A learned potential cooled each from a melt, at 10 K/ps from 1,900 to 700 K, at no pressure. r²SCAN relaxed the cells to zero pressure, though a cube keeps a shear stress of about 1 GPa, and aged them: it put a vacancy (neutral, and +2) or a proton at each O, or a hydride beside each metal atom, relaxed, undid that and relaxed again, and kept any form that was over 0.04 eV lower with no O–O or metal–metal bond. A wider search can still find lower ones. A sputtered or ALD film isn't made so, and its structure may differ.", "known_errors": "At three sites in r²SCAN with a whole hole, a 3×3×3 mesh in place of the four k-points changed the cross-section by 1% on average, and moved the edge and peaks by at most 0.1 eV, though a faint peak can come or go. No larger cell was tried, and no second code has repeated a spectrum.", "lab_check": "Six measured peaks of crystalline β-Ga₂O₃, In₂O₃ and Mg(OH)₂ were compared with our nearest ones. On the scale that we had fixed beforehand, from the highest peaks of ZnO and MgO, r²SCAN's with a whole hole were 1.0 eV off on average, or 30% of the peaks' spacing, which misses our bar of 15%. That matched different peaks of MgO, so after seeing the spectra we set the scale here on ZnO alone. On it the miss is 0.5 eV (15%) with a whole hole in either functional, which is no fresh test. Half a hole does as well on the oxides, but gives no separate first peak in the hydroxide. The heights weren't checked, and we found no measured spectrum of a film like these or of a defect.", "series": "O K edges: oxygen vacancies in amorphous In–Ga–Zn oxide (In:Ga:Zn = 2:3:1)", "cell": {"name": "cell 4, site 146", "atoms_with_no_defect": "In24 Ga36 Zn12 O102", "side_Å": 13.04, "film's_density_g/cm³": 5.81}, "charge": "0", "metals_about_the_vacant_site_in_the_perfect_film": "In2Ga2", "atoms_within_4_Å_of_the_defect_or_described_below,_by_their_numbers_in_this_cell,_xyz_in_Å": "the vacant site: 0.00 0.00 0.00; Ga 59: 1.40 0.00 -0.76; In 23: -0.61 -1.82 0.69; In 17: 0.12 1.41 1.67; Ga 47: -1.95 0.63 -0.80; O 124: -1.91 1.24 1.12; O 112: 2.46 -0.09 0.78; O 87: -2.42 -1.20 -0.32; O 103: -1.31 -0.24 -2.44; O 78: -1.27 2.32 -1.35; O 144: 1.99 -1.53 -1.76; O 142: 2.35 1.61 -1.35; O 134: 0.45 0.03 3.22; O 102: -1.86 -1.50 2.36; O 91: 1.00 -2.88 1.56; O 160: 0.91 3.17 0.99; Zn 65: 2.49 -1.64 1.87; O 76: -0.40 -3.04 -2.48; Ga 56: 2.38 3.17 -0.19; Ga 34: -1.26 -0.49 3.74; O 143: -1.16 -3.80 0.16", "O": "atom 124", "is": "the most changed O within 4 Å", "neighbours_(and_how_many_O_each_metal_has)": "Ga at 2.02 Å (5 O), In at 2.11 Å (4 O), In at 2.14 Å (5 O)", "from_the_defect_Å": 2.54, "in_the_perfect_film": "In at 2.09 Å (5 O), In at 2.09 Å (5 O), Ga at 2.09 Å (6 O)", "moved_from_there_Å": 0.15, "initial-state_shift_in_r²SCAN_eV": 0.15, "of_which_the_change_from_the_perfect_film_eV": 0.34, "absorption_in_the_perfect_film": {"cross-section_in_Mb_at_every_0.5_eV_from_528_eV": {"r²SCAN, whole hole": "0.00 0.00 0.00 0.00 0.02 0.09 0.20 0.40 0.64 0.75 0.77 0.68 0.72 0.95 1.01 0.79 0.60 0.53 0.52 0.58 0.62 0.60 0.57 0.58 0.59 0.51 0.43 0.40 0.41 0.42 0.41 0.36 0.33 0.35 0.39 0.42 0.40 0.37 0.35 0.33 0.30", "r²SCAN, half a hole": "0.00 0.00 0.00 0.01 0.05 0.12 0.26 0.43 0.56 0.76 0.84 0.76 0.80 1.00 1.14 0.98 0.76 0.64 0.65 0.71 0.73 0.72 0.74 0.76 0.72 0.62 0.56 0.54 0.53 0.52 0.46 0.40 0.40 0.43 0.47 0.47 0.44 0.42 0.37 0.33 0.33", "LAK, whole hole": "0.00 0.00 0.00 0.00 0.03 0.10 0.21 0.41 0.63 0.72 0.75 0.68 0.73 0.94 0.99 0.78 0.58 0.50 0.50 0.55 0.58 0.56 0.53 0.54 0.56 0.50 0.43 0.41 0.42 0.42 0.41 0.36 0.33 0.36 0.40 0.42 0.39 0.36 0.35 0.32 0.30"}, "peaks_in_eV_(and_Mb)": {"r²SCAN, whole hole": "532.8 (0.77), 534.8 (1.03), 538.1 (0.62), 539.8 (0.60), 545.5 (0.42)", "r²SCAN, half a hole": "532.9 (0.85), 534.9 (1.14), 539.5 (0.76), 545.2 (0.48)", "LAK, whole hole": "532.9 (0.75), 534.8 (1.01), 538.1 (0.58), 545.4 (0.42)"}, "edge_eV": {"r²SCAN, whole hole": 531.16, "r²SCAN, half a hole": 530.98, "LAK, whole hole": 531.12}, "mean_energy_eV": {"r²SCAN, whole hole": 538.28, "r²SCAN, half a hole": 538.37, "LAK, whole hole": 538.28}}, "absorption_with_the_defect": {"cross-section_in_Mb_at_every_0.5_eV_from_528_eV": {"r²SCAN, whole hole": "0.00 0.00 0.00 0.00 0.01 0.08 0.28 0.51 0.61 0.66 0.82 0.89 0.88 0.82 0.74 0.69 0.62 0.53 0.51 0.51 0.53 0.58 0.61 0.63 0.62 0.53 0.43 0.39 0.39 0.39 0.41 0.38 0.34 0.34 0.38 0.41 0.41 0.38 0.37 0.35 0.31", "r²SCAN, half a hole": "0.00 0.00 0.00 0.01 0.04 0.18 0.41 0.53 0.53 0.67 0.86 0.98 1.01 0.98 0.95 0.88 0.73 0.62 0.60 0.62 0.65 0.71 0.76 0.78 0.74 0.63 0.53 0.51 0.50 0.50 0.47 0.42 0.40 0.42 0.45 0.46 0.44 0.43 0.41 0.36 0.32", "LAK, whole hole": "0.00 0.00 0.00 0.00 0.02 0.10 0.30 0.51 0.59 0.64 0.80 0.90 0.89 0.82 0.73 0.66 0.58 0.49 0.48 0.49 0.49 0.53 0.58 0.59 0.59 0.53 0.43 0.39 0.39 0.40 0.40 0.37 0.34 0.34 0.38 0.41 0.40 0.38 0.37 0.34 0.30"}, "peaks_in_eV_(and_Mb)": {"r²SCAN, whole hole": "533.6 (0.90), 539.7 (0.63), 545.7 (0.41)", "r²SCAN, half a hole": "533.9 (1.01), 539.4 (0.78), 545.3 (0.46)", "LAK, whole hole": "533.7 (0.90), 539.7 (0.60), 545.7 (0.41)"}, "edge_eV": {"r²SCAN, whole hole": 530.93, "r²SCAN, half a hole": 530.66, "LAK, whole hole": 530.89}, "mean_energy_eV": {"r²SCAN, whole hole": 538.27, "r²SCAN, half a hole": 538.28, "LAK, whole hole": 538.26}}, "change_from_the_perfect_film_eV": {"edge": {"r²SCAN, whole hole": -0.22, "r²SCAN, half a hole": -0.33, "LAK, whole hole": -0.23}, "mean energy": {"r²SCAN, whole hole": -0.01, "r²SCAN, half a hole": -0.1, "LAK, whole hole": -0.02}}, "run_times": ["r²SCAN ground state, with core levels and field gradients, in VASP, 2 runs (173 to 174 atoms): 665 to 802 s each on 16 vCPUs (AMD EPYC, Intel Xeon).", "r²SCAN single point with a core hole, and its absorption at that density, in VASP, 2 runs (173 to 174 atoms): 2,517 to 3,774 s each on 16 vCPUs (AMD EPYC).", "r²SCAN single point with half a core hole, and its absorption at that density, in VASP, 2 runs (173 to 174 atoms): 2,404 to 2,821 s each on 16 vCPUs (AMD EPYC).", "LAK single point with a core hole, and its absorption at that density, in VASP, 2 runs (173 to 174 atoms): 2,460 to 2,785 s each on 16 vCPUs (AMD EPYC, Intel Xeon).", "LAK ground state, with core levels and field gradients, in VASP, 2 runs (173 to 174 atoms): 743 to 785 s each on 16 vCPUs (AMD EPYC, Intel Xeon)."]}